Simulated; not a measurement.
{"formula": "Li6PbI8", "space_group": "Fm-3m", "property": "band gap", "method": {"name": "HSE06, without phonons or spin–orbit coupling, but for the values that name the coupling", "program": "dft", "known_error": "In our tests on ten halides of Tl or Pb, HSE06 without spin–orbit coupling missed the measured gap by 0.3 eV on average, either way."}, "notes": ["The change that spin–orbit coupling makes to the gap is from HSE06 made self-consistent with it.", "In our tests on five halides of Tl or Pb, HSE06's gap with the coupling was 0.4 to 1.0 eV narrower than the measured one."], "values": {"band_gap_eV": 3.68, "gap_type": "indirect", "valence_top_at": "W", "conduction_bottom_at": "L", "least_direct_gap_eV": 4.04, "least_direct_gap_at": "L", "band_gap_with_spin_orbit_eV": 3.09, "least_direct_gap_with_spin_orbit_eV": 3.52}, "structure": {"cell": {"a": 12.132}, "sites": [["Li", "24d", 0, 0.25, 0.25], ["Pb", "4a", 0, 0, 0], ["I", "8c", 0.25, 0.25, 0.25], ["I", "24e", 0.2608, 0, 0]], "relaxed_in": "r²SCAN+rVV10", "starting_structure": "a calculated one from the Alexandria database"}, "ground_state": {"method": "r²SCAN+rVV10", "program": "dft", "energy_above_hull_meV_per_atom": 15, "band_gap_eV": 3.31, "band_gap_with_spin_orbit_eV": 2.73, "magnetic_order": "none"}, "run_times": {"this_property": ["HSE06 single point with band energies, 2 runs (15 atoms): 7 s (2×2×2 k-mesh, bands at 1 k-point) and 29 s (16 k-points, bands at 2 k-points) on 16 vCPUs (Intel Xeon).", "HSE06+SOC single point with band energies (15 atoms, 2×2×2 k-mesh, bands at 1 k-point): 48 s on 32 vCPUs (Intel Xeon).", "Together these used 35 vCPU-minutes."]}}